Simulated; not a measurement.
{"formula": "Sc9InAl2", "space_group": "P4/mmm", "property": "a calculation that gave no result", "of": {"calculation": "magnetocrystalline anisotropy", "settings": {"functional": "r2SCAN", "self-consistent": false}}, "method": {"name": "magnetocrystalline anisotropy, for the crystal as relaxed in r²SCAN", "program": "dft"}, "notes": ["The remaining notes are on the crystal's structure and ground state.", "r²SCAN can give a metal moments that are too large, or that the real one lacks, and can choose the wrong order."], "structure": {"cell": {"a": 4.47, "c": 13.406}, "sites": [["Sc", "1a", 0, 0, 0], ["Sc", "2e", 0, 0.5, 0.5], ["Sc", "2g", 0, 0, 0.3347], ["Sc", "4i", 0, 0.5, 0.1711], ["In", "1c", 0.5, 0.5, 0], ["Al", "2h", 0.5, 0.5, 0.3349]], "relaxed_in": "r²SCAN", "starting_structure": "a calculated one from the Alexandria database"}, "ground_state": {"method": "r²SCAN", "program": "dft", "energy_above_hull_meV_per_atom": 30, "magnetic_order": "ferromagnetic"}, "notes_on_the_results": {"notes": ["The anisotropy is not settled, since the spins' response to spin–orbit coupling could not be solved."]}, "run_times": {"this_calculation": ["r²SCAN single point with force-theorem magnetic anisotropy, stopped by an error (12 atoms, 144 k-points, spin-polarised): 36 s on 16 vCPUs (AMD EPYC)."]}}